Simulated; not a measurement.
{"formula": "Pb2Ge(SeO3)4", "space_group": "P2_1/c", "property": "effective masses", "method": {"name": "r²SCAN without spin–orbit coupling or phonons, as the bare bands' conductivity masses, averaged over each edge's carriers at 300 K", "program": "The DFT code and BoltzTraP2 26.3.1"}, "notes": ["A carrier's mass is the harmonic mean over directions.", "The distance to the next band is the least at one k-point, among the states within 0.1 eV of the edge.", "Spin–orbit coupling on its heavy atoms can change the masses markedly.", "Coordinates of k are in the reciprocal axes of the conventional cell.", "The remaining notes are on the crystal's structure and ground state.", "The gap in r²SCAN is typically 20 to 30% too narrow, by our tests.", "With spin–orbit coupling a gap in r²SCAN is usually too narrow, so it needn't be nearer the real one than the gap without."], "caution": "Some of these results are doubtful; see the notes after them.", "structure": {"cell": {"a": 9.014, "b": 6.69, "c": 9.313, "beta": 96.36}, "sites": [["Pb", "4e", 0.4618, 0.2372, 0.0966], ["Ge", "2a", 0, 0, 0], ["Se", "4e", 0.1586, 0.1888, 0.2949], ["Se", "4e", 0.2389, 0.6894, 0.1317], ["O", "4e", 0.0338, 0.1176, 0.8236], ["O", "4e", 0.127, 0.1921, 0.1069], ["O", "4e", 0.1685, 0.6669, 0.4841], ["O", "4e", 0.3229, 0.1916, 0.813], ["O", "4e", 0.3475, 0.6373, 0.7246], ["O", "4e", 0.3711, 0.5624, 0.0487]], "relaxed_in": "r²SCAN", "starting_structure": "a calculated one from the Materials Project"}, "values": {"electron_mass_mₑ": 1.2, "electron_masses_by_direction_mₑ": {"at 3° from [10−1]": 0.76, "at 5° from [101]": 1.4, "along b": 2.0}, "electron_density_of_states_mass_mₑ": 1.2, "effective_density_of_conduction_states_at_300_K_per_cm3": 3.2e+19, "conduction_bottom_at": "Γ", "distance_to_the_next_conduction_band_eV": 0.28, "hole_mass_mₑ": 3.3, "hole_masses_by_direction_mₑ": {"along b": 2.2, "at 2° from a": 2.5, "at 2° from the normal to the ab plane": 14}, "hole_density_of_states_mass_mₑ": 5.0, "effective_density_of_valence_states_at_300_K_per_cm3": 2.8e+20, "valence_top_at": "zone-boundary point k = (0.5, 0.5, 0)", "distance_to_the_next_valence_band_eV": 0.0}, "ground_state": {"method": "r²SCAN", "program": "dft", "energy_above_hull_meV_per_atom": 0, "magnetic_order": "none"}, "notes_on_the_results": {"notes": ["Two bands meet at the valence top, to within 5 meV.", "The remaining notes are on the crystal's structure and ground state.", "The ground state's band edges weren't searched for again with spin–orbit coupling, so its gap with that may be too wide."], "on_the_method": {"known_error": "We have no test on bands as narrow as its holes', whose masses depend strongly on the functional, and whose real carriers often hop as small polarons."}}, "run_times": {"this_property": ["r²SCAN single point with band energies, 5 runs (38 atoms, 16 k-points): from 22 s (bands at 32 k-points) to 83 s (bands at 226 k-points) on 16 vCPUs (AMD EPYC), summing to 5.2 min.", "r²SCAN single point with band energies (38 atoms, 16 k-points, bands at 1 k-point): 26 s on 4 vCPUs (Intel Xeon).", "BoltzTraP2, band interpolation and Boltzmann transport (38 atoms, 8 bands, 446 irreducible k-points): 4 s on 4 vCPUs (AMD EPYC).", "Together these used 84 vCPU-minutes."]}}